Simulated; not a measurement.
{"formula": "Zr7Te", "space_group": "Fm-3m", "property": "orbital make-up of the electronic states", "method": {"name": "r²SCAN, with Löwdin's projections of the states", "program": "our DFT code", "known_error": "In our tests on 61 crystals, our DFT code and VASP agreed within 0.05 eV on a centre and 1 point on a share nine times in ten, but another choice of orbitals often changes a share by 10 to 60% of itself, and typically moves a centre by 0.1 eV, or by 0.3 for an early metal's d and 0.7 for a metal's p."}, "notes": ["Our DFT code projects the states on free atoms' orbitals, made orthogonal by Löwdin's method, and our own script averages over energy, so counts and shares are approximate.", "A shell's centre is the mean energy of the middle 80% of its filled states, over all its element's atoms, and its marks are the means around their 10% and 90% points. Its count includes its share of the bonds, so a formally empty shell has one too.", "Energies are from the Fermi level, and states are counted down to −17 eV. A shell may have gaps between its marks, so its centre is a mean and needn't be a level. Weight in a distant band can pull a mark far out, and the centre too.", "Densities of states are of both spins, and are converged to about 5%, except beside narrow peaks and in dips. Those at the Fermi level are averaged over about 0.1 eV, so beside a steep edge they take in its tail.", "The rest of the states lies in shells that aren't named, such as most elements' outer s, or in no orbital, as between the atoms. Most metals' empty p shells aren't projected on, so their neighbours' counts and shares take in part of that weight.", "These states are calculated without spin–orbit coupling, which would split Te 5p."], "structure": {"cell": {"a": 8.979}, "sites": [["Zr", "4a", 0, 0, 0], ["Zr", "24d", 0, 0.25, 0.25], ["Te", "4b", 0.5, 0.5, 0.5]], "relaxed_in": "r²SCAN", "starting_structure": "a calculated one from the Alexandria database"}, "values": {"filled_shells": {"Zr 4d": {"electrons_per_atom": 3.2, "centre_eV": -1.44, "lower_mark_eV": -3.4, "upper_mark_eV": -0.3}, "Te 5s": {"electrons_per_atom": 1.6, "centre_eV": -12.92, "lower_mark_eV": -13.1, "upper_mark_eV": -11.9}, "Te 5p": {"electrons_per_atom": 4.2, "centre_eV": -5.02, "lower_mark_eV": -5.8, "upper_mark_eV": -2.9}}, "states_at_the_fermi_level_per_eV_per_atom": 0.98, "mean_states_per_eV_per_atom_in_ranges_from_the_fermi_level": {"−1.5 to 0 eV": 1.12, "−0.3 to 0 eV": 1.2, "0 to 0.3 eV": 1.07, "0 to 1.5 eV": 1.0}, "shares_at_the_fermi_level_percent": {"Zr 4d": 84, "Te 5p": 1, "the rest": 15}, "states_at_the_fermi_level_per_eV_per_atom_of_its_element": {"Zr 4d": 0.94, "Te 5s": 0.023, "Te 5p": 0.053}}, "ground_state": {"method": "r²SCAN", "program": "our DFT code", "energy_above_hull_meV_per_atom": 108, "magnetic_order": "none"}, "notes_on_the_results": {"notes": ["Within 1.5 eV of the Fermi level the density of states, per eV and atom and averaged over about 0.1 eV, is highest (1.38) at −1.30 eV. Within 1.5 eV of the Fermi level it is lowest (0.75) at +0.75 eV."]}, "run_times": {"this_property": ["Our DFT code, r²SCAN single point with density of states (8 atoms, 7×7×7 k-mesh, 13×13×13 k-mesh for the density of states): 21 s on 4 vCPUs (AMD EPYC)."]}}